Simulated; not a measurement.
{"formula": "CaZn2Ti2O7", "space_group": "Imm2", "property": "second-order optical susceptibility", "method": {"name": "r²SCAN perturbation theory to third order, for the electrons at low frequency with the ions held", "program": "The DFT code, with our own scripts for the figures over directions", "known_error": "In our tests on 17 crystals with gaps over 1.5 eV in r²SCAN, a main entry was typically 15% from the one measured with infrared light and at worst 3 times it, in NaNO₂, and small entries were far rougher."}, "notes": ["The response has local fields but no excitons, and keeps r²SCAN's own gap, which is about 3.1 eV on its k-mesh, though a mesh can miss the band edges.", "d is half of χ⁽²⁾, in Voigt's notation with x, y and z along a, b and c. Symmetry, and Kleinman's at low frequency, gives the entries that aren't listed, and all change sign in the inverted crystal.", "A powder's d is Kurtz and Perry's root mean square over orientations, which ignores phase matching. The largest d is a size, without its sign.", "Miller's ratio is the powder's d over the cube of the mean linear susceptibility.", "r²SCAN can make the gap of an oxide of Zn far too narrow and the electrons' response too large, as in our tests it made ZnO's d₃₃ three times what Zu et al. (arXiv:2304.14532) measured.", "The remaining notes are on the crystal's structure and ground state.", "In a wide-gap oxide of Ti, V, Nb, Ta, Mo or W, the gap in r²SCAN is typically 0 to 15% below the measured edge of absorption, by our tests."], "structure": {"cell": {"a": 3.569, "b": 16.103, "c": 4.915}, "sites": [["Ca", "2a", 0, 0, 0], ["Zn", "4d", 0, 0.2799, 0.4422], ["Ti", "4d", 0, 0.389, 0.939], ["O", "2b", 0, 0.5, 0.8087], ["O", "4d", 0, 0.1166, 0.3151], ["O", "4d", 0, 0.2665, 0.8498], ["O", "4d", 0, 0.3985, 0.3032]], "relaxed_in": "r²SCAN", "starting_structure": "a calculated one from the Alexandria database"}, "values": {"powder_d_pm_per_V": 9.3, "largest_d_with_pump_and_harmonic_polarised_alike_pm_per_V": 11.3, "light_polarised_for_that_d": "at θ = 57° from z and φ = 0° from x", "d_pm_per_V": {"d31": -10.3, "d32": -9.31, "d33": 3.51}, "refractive_indices_for_light_polarised": {"along a": 2.22, "along b": 2.109, "along c": 2.034}, "miller_ratio_pm_per_V": 0.216}, "ground_state": {"method": "r²SCAN", "program": "dft", "energy_above_hull_meV_per_atom": 58, "magnetic_order": "none"}, "run_times": {"this_property": ["r²SCAN DFPT Raman tensors and χ⁽²⁾ with their ground state (12 atoms, 25 k-points, 6×6×6 k-mesh for the density and further k-points of its own for the field's response): 73 s on 16 vCPUs (Intel Xeon)."]}}